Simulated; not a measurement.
{"formula": "Ca2Sc2Ge2O", "space_group": "I4/mmm", "property": "electric field gradients and quadrupole couplings", "method": {"name": "r²SCAN", "program": "dft", "known_error": "In our tests on 74 crystals, 83 quadrupole couplings of various elements lay typically 10% from the measured ones, and within 25% four times in five, though small ones can be far off."}, "notes": ["The gradients are for atoms at rest. Vzz is the tensor's principal value of largest size. A coupling is the size of eQVzz/h, for the isotope's tabulated quadrupole moment Q (Stone, IAEA, INDC(NDS)-0833, 2021)."], "caution": "Some of these results are doubtful; see the notes after them.", "structure": {"cell": {"a": 4.316, "c": 15.479}, "sites": [["Ca", "4e", 0, 0, 0.172], ["Sc", "4c", 0, 0.5, 0], ["Ge", "4e", 0, 0, 0.375], ["O", "2a", 0, 0, 0]], "relaxed_in": "r²SCAN", "starting_structure": "a guess, made by putting other elements into another crystal's structure, and relaxing or resizing it with learned potentials"}, "values": {"sites": {"Ca": {"Vzz_1e21_V_per_m2": 0.26, "asymmetry": 0.0, "isotope": "43Ca", "quadrupole_coupling_size_MHz": 0.257, "highest_NQR_line_MHz": 0.055}, "Sc": {"Vzz_1e21_V_per_m2": -2.62, "asymmetry": 0.49, "Vzz_axis": "at right angles to c (towards a neighbouring O)", "isotope": "45Sc", "quadrupole_coupling_size_MHz": 13.9, "highest_NQR_line_MHz": 2.91}, "Ge": {"Vzz_1e21_V_per_m2": -1.71, "asymmetry": 0.0, "isotope": "73Ge", "quadrupole_coupling_size_MHz": 8.08, "highest_NQR_line_MHz": 1.35}, "O": {"Vzz_1e21_V_per_m2": 0.51, "asymmetry": 0.0, "isotope": "17O", "quadrupole_coupling_size_MHz": 0.319, "highest_NQR_line_MHz": 0.096}}}, "ground_state": {"method": "r²SCAN", "program": "dft", "energy_above_hull_meV_per_atom": 0, "magnetic_order": "none"}, "notes_on_the_results": {"notes": ["At Ca, Ge and O, a coarser mesh of k-points may change the gradient by up to a quarter, or by 0.04 × 10²¹ V/m² where it is small.", "The remaining notes are on the crystal's structure and ground state.", "The ground state's bands, in r²SCAN, touch or overlap only slightly, and that functional can close a real gap."]}, "run_times": {"this_property": ["r²SCAN single point with electric field gradients (7 atoms, 3,087 k-points): 10 s on 16 vCPUs (AMD EPYC).", "r²SCAN single point with electric field gradients (7 atoms, 1,728 k-points): 19 s on 4 vCPUs (AMD EPYC).", "Together these used 3.9 vCPU-minutes."]}}